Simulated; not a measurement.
{"formula": "Sr2Sb2O7", "space_group": "Imma", "property": "relaxed structure and formation energy", "method": {"name": "r²SCAN", "program": "dft", "known_error": "On oxides and halides in our tests, it missed measured formation enthalpies by 0.07 eV per atom and volumes by 1% on average. Its competing phases and elements may have used any of our builds. Put on one zero, their energies agreed within 0.13 meV per atom in nine of ten, but about one magnetic run in fifty ended in another state."}, "notes": ["A learned potential took the relaxation's first steps, and DFT finished it. No distortion of lower symmetry was looked for, except any that an order of spins or orbitals brings, so the crystal may be unstable against one.", "The values with spin–orbit coupling rest on a further run, with no atom moved. All the others leave it out.", "The hull is built from a list of measured and predicted phases of these elements, in the same method. Most of those were relaxed by a learned potential and then loosely by DFT, which in a few left the potential's cell as it was.", "A label such as Sr1 counts that element's sites, in the structure's order.", "The formation energy is relative to fcc Sr (ferromagnetic in r²SCAN, unlike the real metal; the moments lower that metal by about 8 meV per Sr atom), rhombohedral Sb and O₂ molecules.", "Our list of phases has no other structure of this formula, so none was compared.", "The gap in r²SCAN is typically 20 to 30% too narrow, by our tests."], "structure": {"cell": {"a": 7.483, "b": 10.4, "c": 7.713}, "sites": [["Sr", "4a", 0, 0, 0], ["Sr", "4c", 0.25, 0.25, 0.25], ["Sb", "4b", 0, 0, 0.5], ["Sb", "4d", 0.25, 0.25, 0.75], ["O", "4e", 0, 0.25, 0.8467], ["O", "8h", 0, 0.0913, 0.2819], ["O", "16j", 0.203, 0.1188, 0.5695]], "relaxed_in": "r²SCAN", "before_relaxation": {"source": "a calculated one from the Materials Project", "space_group": "Imma", "cell": {"a": 7.482, "b": 10.399, "c": 7.72}, "sites": [["Sr", "4a", 0, 0, 0], ["Sr", "4c", 0.25, 0.25, 0.25], ["Sb", "4b", 0, 0, 0.5], ["Sb", "4d", 0.25, 0.25, 0.75], ["O", "4e", 0, 0.25, 0.8466], ["O", "8h", 0, 0.0912, 0.282], ["O", "16j", 0.2029, 0.1189, 0.5694]]}}, "values": {"formation_energy_eV_per_atom": -2.335, "energy_above_hull_meV_per_atom": 0, "cohesive_energy_eV_per_atom": 4.93, "band_gap_eV": 2.3, "gap_is_direct": false, "least_direct_gap_eV": 2.62, "density_g_per_cm3": 5.87, "volume_Å3_per_atom": 13.64, "magnetic_order": "none", "formation_energy_with_spin_orbit_eV_per_atom": -2.327, "band_gap_with_spin_orbit_eV": 2.31, "least_direct_gap_with_spin_orbit_eV": 2.63, "dimensions_of_bonding": 3, "is_polar": false, "nearest_neighbours_Å": {"Sb–O": 1.93, "Sr–O": 2.37}, "neighbours": {"Sr1": "8 O (2 at 2.37, 4 at 2.60 and 2 at 2.86 Å) [SrO₈ hexagonal bipyramid]", "Sr2": "8 O (4 at 2.51 and 4 at 2.84 Å)", "Sb1 and Sb2": "6 O at 1.93 to 2.03 Å [SbO₆ octahedron, angles 83 to 97°]", "O1 and O3": "2 Sb at 1.98 to 2.03 Å (137 to 138° apart) and 2 Sr at 2.60 to 2.86 Å", "O2": "1 Sb at 1.93 Å and 3 Sr (1 at 2.37 and 2 at 2.51 Å)"}, "shortest_distances_of_other_pairs_Å": {"Sr–Sr": 3.74, "Sr–Sb": 3.74, "Sb–Sb": 3.74}, "lowest_mixture_of_other_formulas": [{"formula": "SrSb2O6", "space_group": "P-31m", "share_of_atoms": 0.545, "formation_energy_eV_per_atom": -2.081, "structure_is_from": "the Materials Project"}, {"formula": "Sr4Sb2O9", "space_group": "P2_1/c", "share_of_atoms": 0.455, "formation_energy_eV_per_atom": -2.526, "structure_is_by_analogy": true}], "energy_above_that_mixture_meV_per_atom": -52}, "measured": ["The measured optical gap is 4.3 eV, from a Tauc plot, at an unstated temperature, by diffuse reflectance, on a powder, taken here to be of the form with space group Imma (Gelin et al., arXiv:2303.03332, 2023).", "Measured: band gap 3.86 eV."], "notes_on_the_results": {"notes": ["Through its 8 O, Sr1 shares edges with 4 Sr and 6 Sb, and corners with 2 Sr and 2 Sb. Through its 8 O, Sr2 shares edges with 6 Sr and 6 Sb. Through its 6 O, Sb1 shares edges with 6 Sr, and corners with 2 Sr and 4 Sb (Sb–O–Sb 138°). Through its 6 O, Sb2 shares edges with 6 Sr, and corners with 6 Sb (Sb–O–Sb 137 to 138°).", "The relaxed crystal is itself among the listed phases, one from the Materials Project, and the Materials Project or the COD lists a sample in its space group.", "No moments survive from a start with parallel spins.", "The band gap is indirect, from the zone-boundary point k = (0.5, 0, 0.5) to Γ. The least direct gap lies at a point near k = (0, 0, 0.09). Here k is in the reciprocal axes of the conventional cell."]}, "run_times": {"relaxation_and_ground_state": ["r²SCAN single point, 3 runs (22 atoms): from 10 s (3×3×3 k-mesh) to 19 s (5×5×5 k-mesh) on 4 vCPUs (AMD EPYC), summing to 40 s.", "r²SCAN relaxation (22 atoms, 3×3×3 k-mesh, 5 steps): 14 s on 4 vCPUs (AMD EPYC).", "r²SCAN single point with band energies (22 atoms, 3×3×3 k-mesh, bands at 55 k-points): 11 s on 16 vCPUs (AMD EPYC).", "r²SCAN single point with band energies, 2 runs (22 atoms, 3×3×3 k-mesh): 10 s (bands at 9 k-points) and 13 s (bands at 15 k-points) on 4 vCPUs (AMD EPYC).", "r²SCAN+SOC single point with band energies (22 atoms, 3×3×3 k-mesh, bands at 11 k-points): 11 s on 16 vCPUs (AMD EPYC).", "Together these used 11 vCPU-minutes."]}}